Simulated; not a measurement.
{"formula": "Sc3S4", "space_group": "I4/mmm", "property": "electric field gradients and quadrupole couplings", "method": {"name": "r²SCAN", "program": "dft", "known_error": "In our tests on 74 crystals, 83 quadrupole couplings of various elements lay typically 10% from the measured ones, and within 25% four times in five, though small ones can be far off."}, "notes": ["The gradients are for atoms at rest. Vzz is the tensor's principal value of largest size. A coupling is the size of eQVzz/h, for the isotope's tabulated quadrupole moment Q (Stone, IAEA, INDC(NDS)-0833, 2021). A site's number counts its element's sites in the structure's order."], "caution": "Some of these results are doubtful; see the notes after them.", "values": {"sites": {"Sc1": {"Vzz_1e21_V_per_m2": -1.42, "asymmetry": 0.0, "Vzz_axis": "along c (towards a neighbouring S)", "isotope": "45Sc", "quadrupole_coupling_size_MHz": 7.57, "highest_NQR_line_MHz": 1.62}, "Sc2": {"Vzz_1e21_V_per_m2": -1.15, "asymmetry": 0.0, "Vzz_axis": "along c (towards a neighbouring S)", "isotope": "45Sc", "quadrupole_coupling_size_MHz": 6.14, "highest_NQR_line_MHz": 1.32}, "S1": {"Vzz_1e21_V_per_m2": -4.91, "asymmetry": 0.05, "isotope": "33S", "quadrupole_coupling_size_MHz": 8.23, "highest_NQR_line_MHz": 4.12}, "S2": {"Vzz_1e21_V_per_m2": -2.43, "asymmetry": 0.0, "isotope": "33S", "quadrupole_coupling_size_MHz": 4.09, "highest_NQR_line_MHz": 2.04}}}, "structure": {"cell": {"a": 5.183, "c": 10.257}, "sites": [["Sc", "2a", 0, 0, 0], ["Sc", "4d", 0, 0.5, 0.25], ["S", "4c", 0, 0.5, 0], ["S", "4e", 0, 0, 0.25]], "relaxed_in": "r²SCAN", "starting_structure": "a calculated one, made by putting other elements into a structure from the Materials Project or the Crystallography Open Database and relaxing it with the learned potential PET-OMat"}, "ground_state": {"method": "r²SCAN", "program": "dft", "energy_above_hull_meV_per_atom": 49, "magnetic_order": "none"}, "notes_on_the_results": {"notes": ["At S1 and S2, a coarser mesh of k-points may change the gradient by up to a quarter, or by 0.04 × 10²¹ V/m² where it is small.", "The remaining notes are on the crystal's structure and ground state.", "The crystal lies 49 meV per atom above another structure of this formula, one built by analogy with a form of Sc₃Se₂S₂, in space group C2/m."]}, "run_times": {"this_property": ["r²SCAN single point with electric field gradients (7 atoms, 3,200 k-points): 8 s on 16 vCPUs (AMD EPYC).", "r²SCAN single point with electric field gradients (7 atoms, 1,600 k-points): 13 s on 4 vCPUs (AMD EPYC).", "Together these used 3.0 vCPU-minutes."]}}